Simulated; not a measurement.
{"formula": "ZrNbTe4", "space_group": "P2/m", "property": "plasma frequency and Fermi velocity", "method": {"name": "r²SCAN+rVV10", "program": "The DFT code and BoltzTraP2 26.3.1", "known_error": "In our tests on 28 metals, its plasma frequencies missed the measured ones by 13% in the median and were mostly too high, most of all in the magnets Fe and FeSn, at 1.7 and 2.6 times the measured."}, "notes": ["BoltzTraP2 interpolated the bands from 325 irreducible k-points. The sums over the Fermi surface are at 300 K, without spin–orbit coupling. The plasma frequency is Drude's, unscreened. All electrons are taken to have one mean free path λ, which isn't calculated. Correlations that make electrons heavier are left out.", "These are the figures of the magnetic order that is given, and can change much with that order."], "caution": "The crystal's structure or ground state is in some doubt; see the notes after the results.", "structure": {"cell": {"a": 6.639, "b": 3.825, "c": 6.776, "beta": 89.92}, "sites": [["Zr", "1a", 0, 0, 0], ["Nb", "1e", 0.5, 0.5, 0], ["Te", "2m", 0.3402, 0, 0.7367], ["Te", "2n", 0.1733, 0.5, 0.2682]], "relaxed_in": "r²SCAN+rVV10", "starting_structure": "a calculated one from the Alexandria database"}, "values": {"plasma_frequency_eV": 3.27, "rms_fermi_velocity_1e5_m_per_s": 4.67, "resistivity_times_mean_free_path_1e-16_ohm_m2": 22.6, "lowest_plasma_frequency_eV": 1.64, "highest_plasma_frequency_eV": 3.95, "resistivity_times_mean_free_path_along_best_axis_1e-16_ohm_m2": 16.3, "resistivity_times_mean_free_path_along_worst_axis_1e-16_ohm_m2": 72.6, "spin_polarisation_of_current_percent": 0}, "ground_state": {"method": "r²SCAN+rVV10", "program": "dft", "energy_above_hull_meV_per_atom": 45, "magnetic_order": "ferromagnetic", "kind_of_order_is_decided_in_this_method": false}, "notes_on_the_results": {"notes": ["The plasma frequency is 3.95 eV along a, 3.70 along b and 1.64 along c, with a root mean square of 3.27.", "The resistivity times λ is 16.3 × 10⁻¹⁶ Ω m² along a, 17.3 along b and 72.6 along c, with a harmonic mean of 22.6.", "The mean plasma frequency is 2.31 eV for the majority spin and 2.31 eV for the minority spin, which add in squares. In these sums the two spins have 0.31 and 0.23 states per eV and atom, with root-mean-square velocities of 4.34 and 5.09 × 10⁵ m/s. With one relaxation time, the current's spin polarisation is 0%.", "The remaining notes are on the crystal's structure and ground state.", "The magnetic order is undecided, since the lowest states are too close to rank with confidence. DFT often gives a metal weak moments that the real one lacks, so this one's may not be real."]}, "run_times": {"this_property": ["r²SCAN+rVV10 single point with band energies, 3 runs (6 atoms, 512 k-points, spin-polarised): from 23 s (bands at 117 k-points) to 23 s (bands at 320 k-points) on 16 vCPUs (AMD EPYC), summing to 69 s.", "BoltzTraP2, band interpolation and Boltzmann transport, 2 runs (6 atoms): 4 s (11 bands, 117 irreducible k-points) and 5 s (12 bands, 325 irreducible k-points) on 4 vCPUs (AMD EPYC).", "Together these used 19 vCPU-minutes."]}}